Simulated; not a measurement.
{"formula": "KNaRhCl6", "space_group": "P312", "property": "band gap", "method": {"name": "HSE06, without phonons or spin–orbit coupling", "program": "dft", "known_error": "In our one test on a magnet of a 4d or 5d metal HSE06's gap was about 2 eV wider than the measured one, and in 44 magnetic insulators of 3d metals it missed by 0.7 eV on average."}, "notes": ["Whether the gap is direct is judged in the zone of the magnetic cell, which is twice as large as the crystal's primitive cell and folds its bands.", "An atomic sphere holds only a third to three quarters of a 4d or 5d ion's spin.", "The remaining notes are on the crystal's structure and ground state.", "r²SCAN+rVV10 can choose the wrong magnetic order, or give one to a crystal that really has none."], "caution": "The crystal's structure or ground state is in some doubt; see the notes after the results.", "values": {"band_gap_eV": 1.29, "gap_type": "indirect", "least_direct_gap_eV": 1.5, "sizes_of_the_largest_moments_within_atomic_spheres_μB": {"Rh": 0.67}}, "structure": {"cell": {"a": 6.731, "c": 6.266}, "sites": [["K", "1a", 0, 0, 0], ["Na", "1d", "1/3", "2/3", 0.5], ["Rh", "1f", "2/3", "1/3", 0.5], ["Cl", "6l", 0.3897, 0.047, 0.7144]], "relaxed_in": "r²SCAN+rVV10", "starting_structure": "a calculated one from the Alexandria database"}, "ground_state": {"method": "r²SCAN+rVV10", "program": "dft", "energy_above_hull_meV_per_atom": 84, "band_gap_eV": 0.06, "magnetic_order": "antiferromagnetic"}, "notes_on_the_results": {"notes": ["The remaining notes are on the crystal's structure and ground state.", "The Rh ions lie on a symmetry axis and, by a rough count from the net moment, may have their d level partly filled. Uniform strains that split it led to no clearly lower state, but no run started from a Jahn–Teller distortion that alternates from ion to ion. So r²SCAN+rVV10 could have missed a gap that needs such a distortion, or an order of the orbitals or charges.", "The ground state leaves out spin–orbit coupling, which is strong on Rh, and can change or remove the moments, and with them the order and any gap."]}, "run_times": {"this_property": ["HSE06 single point with band energies, 2 runs (18 atoms, 18 k-points, spin-polarised): 1.8 min (bands at 2 k-points) and 2.0 min (bands at 6 k-points) on 16 vCPUs (Intel Xeon)."]}}